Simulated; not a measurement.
{"formula": "ZrMoN", "space_group": "P4/nmm", "property": "relaxed structure and formation energy", "method": {"name": "r²SCAN", "program": "dft", "known_error": "On compounds other than oxides and halides in our tests, it missed measured formation enthalpies by 0.06 eV per atom and volumes by 1.6% on average. Its competing phases and elements may have used any of our builds. Put on one zero, their energies agreed within 0.13 meV per atom in nine of ten, but about one magnetic run in fifty ended in another state."}, "notes": ["A learned potential took the relaxation's first steps, and DFT finished it. No distortion of lower symmetry was looked for, except any that an order of spins or orbitals brings, so the crystal may be unstable against one.", "The hull is built from a list of measured and predicted phases of these elements, in the same method. Most of those were relaxed by a learned potential and then loosely by DFT, which in a few left the potential's cell as it was.", "In our tests the cohesive energies of 22 transition metals missed by 0.4 eV per atom on average, and a compound carries its elements' errors in proportion.", "The states at the Fermi level are averaged over about 0.1 eV.", "The formation energy is relative to ω-Zr (lower in r²SCAN than its usual form), bcc Mo and N₂ molecules.", "Our list of phases has no other structure of this formula, so none was compared."], "structure": {"origin_choice": 2, "cell": {"a": 3.215, "c": 7.812}, "sites": [["Zr", "2c", 0.25, 0.25, 0.1567], ["Mo", "2c", 0.25, 0.25, 0.5839], ["N", "2c", 0.25, 0.25, 0.8654]], "relaxed_in": "r²SCAN", "before_relaxation": {"source": "a calculated one from the Alexandria database", "space_group": "P4/nmm", "origin_choice": 2, "cell": {"a": 3.241, "c": 7.832}, "sites": [["Zr", "2c", 0.25, 0.25, 0.1546], ["Mo", "2c", 0.25, 0.25, 0.5844], ["N", "2c", 0.25, 0.25, 0.8637]]}}, "values": {"formation_energy_eV_per_atom": -1.275, "energy_above_hull_meV_per_atom": 27, "cohesive_energy_eV_per_atom": 6.65, "band_gap_eV": 0.0, "states_at_fermi_level_per_eV_per_atom": 0.39, "unenhanced_sommerfeld_coefficient_mJ_per_K2_per_mol_of_atoms": 0.91, "density_g_per_cm3": 8.27, "volume_Å3_per_atom": 13.46, "magnetic_order": "none", "dimensions_of_bonding": 3, "is_polar": false, "nearest_neighbours_Å": {"Mo–N": 2.2, "Zr–N": 2.28}, "neighbours": {"Zr": "5 N at 2.28 Å, 5 Mo (4 at 3.05 and 1 at 3.34 Å) and 8 Zr (4 at 3.22 and 4 at 3.34 Å)", "Mo": "1 N at 2.20 Å, 8 Mo (4 at 2.62 and 4 at 3.22 Å) and 5 Zr (4 at 3.05 and 1 at 3.34 Å)", "N": "1 Mo at 2.20 Å and 5 Zr at 2.28 Å [NMoZr₅ octahedron, angles 86 to 94°]"}, "lowest_mixture_of_other_formulas": [{"formula": "ZrN", "space_group": "P6_3/mmc", "share_of_atoms": 0.667, "formation_energy_eV_per_atom": -1.953, "structure_is_from": "our own calculations"}, {"formula": "Mo", "share_of_atoms": 0.333}], "energy_above_that_mixture_meV_per_atom": 27}, "notes_on_the_results": {"notes": ["Through its 5 N, Zr shares edges with 8 Zr, and corners with 4 Zr (Zr–N–Zr 171°). That count leaves out Mo.", "The ZrN in the mixture lies 16 meV per atom below a measured form, which is in space group Fm-3m (COD 1538058).", "No lower state came from starting with parallel or opposed spins."]}, "run_times": {"relaxation_and_ground_state": ["The learned potential PET-MAD, first guess at the structure, which DFT may not use (6 atoms): 12 s on 4 vCPUs (Intel Xeon).", "r²SCAN single point, 12 runs: from 4 s (6 atoms, 512 k-points, light settings) to 33 s (12 atoms, 192 k-points, spin-polarised, light settings) on 4 vCPUs, summing to 2.6 min.", "r²SCAN relaxation, 2 runs (6 atoms, 6 steps): 11 s (1,152 k-points) and 12 s (486 k-points) on 4 vCPUs (Intel Xeon).", "r²SCAN single point with band energies (6 atoms, 576 k-points, bands at 234 k-points): 13 s on 4 vCPUs (Intel Xeon 6975P-C).", "Together these used 13 vCPU-minutes."]}}